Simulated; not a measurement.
{"formula": "TiTaZn4", "space_group": "Pmmm", "property": "Bader charges", "method": {"name": "r²SCAN, with Bader's analysis of the density", "program": "our DFT code", "known_error": "In our tests on over 100 crystals, our DFT code's and VASP's mean charges of an element differed by 0.01 e in the median, and by about 0.3 e at most, in perchlorates, where our DFT code's match a calculation with all the electrons."}, "notes": ["Sites are numbered by element in the order of the structure's list, and are given only where an element's atoms differ by 0.05 e or more.", "A Bader charge is not an oxidation state: in a salt it's usually smaller, and in an alloy it also counts how the atoms share the space.", "Our own script averages the atoms' charges, and gives any maximum of the density on a bond between two like atoms of a non-metal or metalloid to those atoms.", "Electrons between the atoms, as in an electride, count as an atom's unless the density has a maximum there.", "The values leave out spin–orbit coupling."], "caution": "The crystal's structure or ground state is in some doubt; see the notes after the results.", "values": {"mean_charges_e": {"Ti": 1.2, "Ta": 0.83, "Zn": -0.51}, "charges_of_unlike_sites_e": {"Zn1": -0.48, "Zn2": -0.53}, "mean_basin_volumes_Å3": {"Ti": 11.8, "Ta": 16.4, "Zn": 15.4}}, "structure": {"cell": {"a": 2.928, "b": 4.207, "c": 7.294}, "sites": [["Ti", "1a", 0, 0, 0], ["Ta", "1g", 0, 0.5, 0.5], ["Zn", "2s", 0.5, 0, 0.3325], ["Zn", "2t", 0.5, 0.5, 0.1657]], "relaxed_in": "r²SCAN", "starting_structure": "a calculated one from the Alexandria database"}, "ground_state": {"method": "r²SCAN", "program": "our DFT code", "energy_above_hull_meV_per_atom": 104, "magnetic_order": "antiferromagnetic", "kind_of_order_is_decided_in_this_method": false}, "notes_on_the_results": {"notes": ["The remaining notes are on the crystal's structure and ground state.", "The magnetic order is undecided, since the lowest states are too close to rank with confidence. DFT often gives a metal weak moments that the real one lacks, so this one's may not be real."]}, "run_times": {"this_property": ["Our DFT code, r²SCAN single point with Bader charges (12 atoms, 504 k-points, spin-polarised): 42 s on 16 vCPUs (Intel Xeon)."]}}